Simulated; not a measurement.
{"formula": "Ba3YFe2O9", "space_group": "P-3m1", "property": "magnetic ground state among collinear orders", "method": {"name": "r²SCAN+U (U = 2.5 eV on Fe)", "program": "dft", "known_error": "On oxides and halides with a U in our tests, it told rightly whether a magnet has a net moment or is an antiferromagnet in 158 of 184, missed measured ordered moments by 0.3 μB on average, and gave an order to 10 of 11 that really have none. Its competing phases and elements may have used any of our builds. Put on one zero, their energies agreed within 0.13 meV per atom in nine of ten, but about one magnetic run in fifty ended in another state."}, "notes": ["The moments are spins alone, and a site's is that within a sphere whose radius is about 0.4 of its atom's shortest bond.", "A label such as O1 counts that element's sites, in the structure's order.", "The polarisation is averaged over about 0.1 eV."], "caution": "Some of these results are doubtful; see the notes after them.", "values": {"magnetic_order": "ferromagnetic", "kind_of_order_is_decided_in_this_method": true, "net_moment_μB_per_formula_unit": 7.0, "magnetisation_T": 0.4, "site_moments_μB": {"Fe": 3.26, "O1": -0.07}, "spin_polarisation_at_fermi_level_percent": 92, "whole_band_gap_of_the_insulating_spin_eV": 1.77, "list_of_orders": [{"order": "parallel spins", "energy_meV_per_magnetic_atom": 0}, {"order": "spins opposed in 1/6 of the Fe–Fe pairs at 4.05 Å and 1/3 at 5.80 Å", "energy_meV_per_magnetic_atom": 36}, {"order": "spins opposed in 1/3 of the Fe–Fe pairs at 4.05 Å and 2/3 at 5.80 Å", "energy_meV_per_magnetic_atom": 50}, {"order": "spins opposed in none of the Fe–Fe pairs at 4.05 Å and all at 5.80 Å", "energy_meV_per_magnetic_atom": 52}, {"order": "spins opposed in all of the Fe–Fe pairs at 4.05 Å and none at 5.80 Å", "energy_meV_per_magnetic_atom": 243}]}, "structure": {"cell": {"a": 5.745, "c": 7.072}, "sites": [["Ba", "1a", 0, 0, 0], ["Ba", "2d", "1/3", "2/3", 0.3193], ["Y", "1b", 0, 0, 0.5], ["Fe", "2d", "1/3", "2/3", 0.836], ["O", "3e", 0.5, 0, 0], ["O", "6i", 0.1782, 0.8218, 0.6855]], "relaxed_in": "r²SCAN+U (U = 2.5 eV on Fe)", "starting_structure": "a calculated one from the Alexandria database"}, "ground_state": {"method": "r²SCAN+U", "program": "dft", "energy_above_hull_meV_per_atom": 50}, "notes_on_the_results": {"notes": ["By their coarse meshes of k-points, the list's energies can be several meV off.", "Another structure of this formula, one built by analogy with a form of Ba₃YRu₂O₉, in space group Cmc2_1, lies 48 meV per atom below the crystal.", "The pairs that O bridges at over 140° are Fe–O–Fe at 4.05 Å (180°).", "This is the lowest state found from ten collinear starts. The list's distances and energies, per Fe, are from rougher runs with fewer k-points, on the structure relaxed from parallel spins. With the two compared states relaxed and with the full k-points, the best other state of short period (spins opposed in 1/3 of the pairs at 4.05 Å and 2/3 at 5.80 Å) lies 41 meV per Fe higher. An order that turns over less often, as with two layers up and two down, or unevenly, as with one spin in four, lies closer to parallel spins, at +27 meV per Fe with the full k-points, but isn't counted as the best other state. The list leaves out further states, from +102 up.", "The Fe ions lie on a symmetry axis and, by a rough count from the net moment, may have their d level partly filled, and no run started from a Jahn–Teller distortion that alternates from ion to ion. So r²SCAN+U could have missed a gap that needs such a distortion, or an order of the orbitals or charges.", "The electrons with a U may settle in several states, and this is the lowest that a search found in this cell.", "It is a half-metal, with its gap in the minority spin. The polarisation's average reaches an edge of that gap, so the polarisation isn't a half-metal's 100% in the other spin, and the crystal may only be near one.", "The crystal comes out as a metal with its U, which suits insulators: a U favours moments, and an order of charges or orbitals that would open a gap can be missed."]}}